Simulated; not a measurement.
{"material": "amorphous Zr₅₈La₂₅Hf₁₇ oxide", "nominal_atomic_percent": {"Hf": 5.91, "La": 8.7, "O": 65.22, "Zr": 20.17}, "how_its_cells_were_made": "The learned potential PET-MAD-S 1.6 cooled 6 melts of about 99 atoms (starting temperature 4000 to 4400 K) at 87 to 270 K/ps, with its pressure corrected to DFT's, to 45% of their starting temperature, and then to 300 K in a few ps. VASP, in r²SCAN+rVV10 without spin, then relaxed each glass's atoms and volume at 0 K. Springs kept the hot anions from pairing. So fast a quench leaves more disorder than a real glass has, and the composition may really crystallise or unmix.", "cell": "Number 1 of 6. One cell's values scatter about the glass's.", "atoms_in_the_cell": {"Hf": 6, "La": 8, "O": 64, "Zr": 20}, "structure": {"method": "A learned potential's quench, last relaxed in r²SCAN+rVV10 by our DFT code.", "cubic_cell_side_angstrom": 10.926, "positions_angstrom": {"Hf": [[3.49, 10.9, 10.79], [4.02, 7.94, 1.53], [7.88, 6.57, 6.3], [7.13, 7.3, 2.36], [7.95, 7.4, 9.92], [0.79, 1.42, 4.17]], "La": [[3.8, 5.88, 7.3], [10.79, 6.45, 1.97], [6.08, 4.16, 4.57], [8.51, 1.28, 2.67], [8.99, 9.27, 4.49], [5.42, 2.32, 8.75], [2.46, 10.3, 7.28], [10.58, 5.48, 8.71]], "O": [[0.21, 8.1, 3.8], [0.26, 9.03, 6.35], [8.15, 4.5, 5.76], [1.51, 4.29, 1.81], [8.44, 8.53, 6.63], [10.85, 8.8, 1.16], [3.97, 6.64, 10.82], [6.63, 2.45, 6.46], [9.01, 2.58, 0.63], [8.03, 7.09, 4.19], [2.79, 3.49, 7.63], [3.04, 9.04, 3.39], [5.26, 4.59, 8.55], [5.4, 0.08, 10.11], [8.45, 6.36, 8.18], [2.88, 6.77, 5.01], [5.85, 6.57, 5.81], [9.22, 4.83, 2.9], [10.01, 2.47, 5.13], [1.48, 6.52, 7.45], [4.32, 4.16, 2.8], [7.59, 9.35, 2.54], [5.18, 7.37, 3.11], [2.58, 6.52, 2.11], [6.26, 0.89, 1.93], [0.1, 1.62, 10.2], [6.46, 3.32, 0.02], [0.7, 5.49, 4.2], [1.91, 3.1, 4.31], [2.72, 1.12, 9.34], [4.6, 9.92, 1.52], [8.5, 0.07, 0.49], [10.76, 2.27, 2.57], [10.57, 10.72, 3.65], [6.42, 5.51, 1.64], [0.71, 9.91, 8.87], [4.8, 1.81, 4.33], [1.37, 3.95, 10.01], [3.81, 1.45, 1.3], [1.14, 6.62, 10.5], [9.4, 0.43, 7.89], [3.9, 4.36, 5.41], [2.36, 9.26, 0.74], [7.81, 2.24, 8.76], [5.99, 7.21, 9.0], [8.01, 0.6, 5.22], [7.4, 9.34, 9.7], [2.58, 0.47, 4.86], [8.62, 7.01, 1.0], [4.28, 1.1, 6.94], [1.88, 0.48, 2.52], [4.15, 8.53, 6.86], [7.1, 3.2, 2.7], [6.28, 10.37, 7.33], [1.34, 1.51, 6.68], [6.07, 8.06, 0.68], [4.11, 3.97, 0.05], [7.61, 5.41, 10.24], [10.09, 4.8, 0.3], [10.03, 6.15, 6.04], [5.21, 10.02, 4.51], [10.31, 3.23, 7.88], [3.54, 9.39, 9.32], [9.92, 8.04, 9.42]], "Zr": [[3.16, 2.43, 5.86], [1.13, 9.54, 2.64], [9.87, 9.4, 7.84], [0.15, 3.08, 0.76], [8.66, 2.14, 6.82], [0.89, 8.58, 10.36], [9.05, 1.25, 9.95], [5.29, 2.81, 1.57], [2.7, 4.94, 3.67], [6.0, 0.56, 5.73], [1.29, 2.42, 8.53], [5.5, 9.17, 8.68], [2.54, 5.19, 0.32], [6.65, 10.12, 0.79], [8.1, 4.43, 1.05], [0.85, 7.12, 5.6], [9.91, 4.46, 4.69], [5.6, 5.37, 10.35], [3.91, 0.24, 3.17], [4.48, 8.12, 4.88]]}}, "density": {"method": "The volume that VASP's r²SCAN+rVV10 gave after the learned potential's quench.", "known_error": "It was 4% from the measured density (root mean square) in 45 oxide glasses and dense films.", "g_per_cm3": 6.4}, "thermal_conductivity": {"method": "Calculated by the harmonic theory of Allen and Feldman, in r²SCAN+rVV10 without spin, by our plane-wave PAW DFT code. That relaxed the cell's atoms again at its volume, to 0.003 eV/Å, and found its force constants by perturbation theory, at 500 eV and Γ. They were interpolated to 4×4×4 wavevectors, with the long-ranged forces of the Born charges. A mode's diffusivity sums its couplings to the others by the heat flux, and we gave that sum's delta function a Gaussian's standard deviation of 1.1 meV, which is four spacings of the lower half of the modes. The modes have Bose–Einstein statistics, and the structure is frozen at every temperature. Anharmonicity, the long free paths of sound waves, any electrons' heat and a film's interfaces are left out.", "known_error": "It usually reads low, and it failed its check on films. For about 55 bulk oxide glasses at room temperature, it gave a median 0.8 of the measured value, and 0.65 to 1.1 for eight in ten. About a quarter of those were measured as diffusivities, which we multiplied by our own heat capacities. For 19 oxide and nitride films the median was 0.8 too, but that range was 0.5 to 1.6, and it predicted the changes between one laboratory's films no better than assuming none. In–Zn and In–Ga–Zn oxides read 0.45 to 0.75, and no oxide of Hf or Zr could be checked. Other temperatures are nearly unchecked, and the cold values can be much lower still, as Si₃N₄'s was at 100 K.", "at_300_k_w_per_m_k": 0.866, "along_x_y_and_z_at_300_k_w_per_m_k": [0.887, 0.845, 0.867], "by_temperature_w_per_m_k": {"100 K": 0.425, "150 K": 0.599, "200 K": 0.722, "250 K": 0.808, "300 K": 0.866, "400 K": 0.937, "500 K": 0.975, "600 K": 0.997}}, "dielectric_response": {"method": "Perturbation theory in r²SCAN+rVV10 by our DFT code, on a shifted 2×2×2 mesh, with the ions' part from the harmonic modes at Γ. One soft mode can dominate that part in a cell.", "known_error": "These weren't themselves checked against measurements. In 356 oxide cells both constants were a median 2% above those of a method in VASP, whose static constant erred by about 25% against measured oxides. That one was 1.6 to 1.8 times too high for five of nine films with much La or Zr, and only 0.4 to 0.6 of the four highest measured constants, those of Nb₂O₅, SrTa₂O₆, LaLuO₃ and a bismuth borate.", "electronic_dielectric_constant": 4.53, "static_dielectric_constant": 22.6, "mean_born_charges_e": {"Hf": 5.07, "La": 4.24, "O": -2.56, "Zr": 4.98}}, "notes_on_the_results": {"remarks": ["1 of the 6 melts showed Bragg peaks at first, and ended amorphous only when cooled again, faster."]}, "run_times": ["r²SCAN+rVV10 relaxation, perturbation theory with a field and Allen–Feldman sums in our DFT code (98 atoms): 612 s on 16 vCPUs (AMD EPYC)."]}